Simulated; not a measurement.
{"formula": "NaAgCaCl4", "space_group": "Imma", "property": "electric field gradients and quadrupole couplings", "method": {"name": "r²SCAN+rVV10", "program": "dft", "known_error": "In our tests on 74 crystals, 83 quadrupole couplings of various elements lay typically 10% from the measured ones, and within 25% four times in five, though small ones can be far off."}, "notes": ["The gradients are for atoms at rest. Vzz is the tensor's principal value of largest size. A coupling is the size of eQVzz/h, for the isotope's tabulated quadrupole moment Q (Stone, IAEA, INDC(NDS)-0833, 2021). A site's number counts its element's sites in the structure's order.", "The remaining notes are on the crystal's structure and ground state.", "r²SCAN+rVV10 puts Cu's and Ag's filled d levels too high, so such a compound's gap is typically 1 to 2 eV too narrow, and can close."], "caution": "Some of these results are doubtful; see the notes after them.", "structure": {"cell": {"a": 7.786, "b": 8.2, "c": 11.23}, "sites": [["Na", "4c", 0.25, 0.25, 0.25], ["Ag", "4e", 0, 0.25, 0.6462], ["Ca", "4a", 0, 0, 0], ["Cl", "8h", 0, 0.0173, 0.2399], ["Cl", "8i", 0.2355, 0.25, 0.0013]], "relaxed_in": "r²SCAN+rVV10", "starting_structure": "a calculated one from the Alexandria database"}, "values": {"sites": {"Na": {"Vzz_1e21_V_per_m2": 0.35, "asymmetry": 0.37, "isotope": "23Na", "quadrupole_coupling_size_MHz": 0.882, "highest_NQR_line_MHz": 0.451}, "Ag": {"Vzz_1e21_V_per_m2": -3.75, "asymmetry": 0.63}, "Ca": {"Vzz_1e21_V_per_m2": -1.12, "asymmetry": 0.98, "isotope": "43Ca", "quadrupole_coupling_size_MHz": 1.11, "highest_NQR_line_MHz": 0.213}, "Cl1": {"Vzz_1e21_V_per_m2": 6.26, "asymmetry": 0.33, "Vzz_axis": "towards a neighbouring Ag", "isotope": "35Cl", "quadrupole_coupling_size_MHz": 12.4, "highest_NQR_line_MHz": 6.3}, "Cl2": {"Vzz_1e21_V_per_m2": 4.3, "asymmetry": 0.61, "Vzz_axis": "towards a neighbouring Ag", "isotope": "35Cl", "quadrupole_coupling_size_MHz": 8.49, "highest_NQR_line_MHz": 4.5}}}, "ground_state": {"method": "r²SCAN+rVV10", "program": "dft", "energy_above_hull_meV_per_atom": 32, "magnetic_order": "none"}, "notes_on_the_results": {"notes": ["By Löwdin's projections, Cl1's p orbital along the axis of Vzz holds 1.84 electrons, and the two across it 1.91 each on average; Cl2's p orbital along the axis of Vzz holds 1.84 electrons, and the two across it 1.88 each on average. These counts move charge from anions to cations, so they compare only between sites with like neighbours, and to about 0.03 electron. In our tests an imbalance of under 0.2 electron followed the gradient poorly.", "Where the asymmetry is near 1, Vzz's sign and axis say little."]}, "run_times": {"this_property": ["r²SCAN+rVV10 single point with electric field gradients (14 atoms, 5×5×5 k-mesh): 34 s on 4 vCPUs (Intel Xeon).", "r²SCAN+rVV10 single point (14 atoms, 5×5×5 k-mesh): 41 s on 4 vCPUs (Intel Xeon).", "Together these used 5.0 vCPU-minutes."]}}